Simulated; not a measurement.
{"formula": "NaUF5·H2O", "space_group": "P2_1/c", "property": "relaxed structure and formation energy", "method": {"name": "r²SCAN+U (U = 1 eV on uranium)", "program": "dft", "known_error": "On oxides and halides of Ce and uranium in our tests, it missed measured formation enthalpies by 0.04 eV per atom on average."}, "notes": ["The values with spin–orbit coupling rest on a further run, with no atom moved and the spins started along c. All the others leave it out.", "The hull is built from a list of measured and predicted phases of these elements, in the same method. Most of those were relaxed by a learned potential and then loosely by DFT, which in a few left the potential's cell as it was.", "The energies of the metals with a U, and of O₂, F₂ and Cl₂, each have a shift that is fitted to measured formation enthalpies.", "In our tests on fluorides of Cr and Co, the method favoured the metal's higher valence by about 0.2 eV per metal atom, which bears on the energy above the hull.", "The formation energy leaves out zero-point energy, which matters with so much hydrogen.", "A label such as H1 counts that element's sites, in the structure's order.", "Our list of phases has no other structure of this formula, so none was compared.", "The moments on uranium are the spins alone, without the orbital moment, which opposes the spin and is usually as large or larger. The real moments on uranium, and their order, may be quite different, or they may vanish.", "Uranium has no stable isotope, so this crystal is radioactive.", "The formation energy isn't corrected for spin–orbit coupling.", "In our tests on UO₂, CeO₂ and CeF₃, the gap in r²SCAN+U was about 1 to 3 eV too narrow (against the measured gaps in Chen and Kaltsoyannis, J. Phys. Chem. C 126, 11426, 2022; Lukens et al., Chemical Science, 2023; and Itoh et al., Journal of Luminescence, 2009).", "With spin–orbit coupling a gap in r²SCAN+U is usually too narrow, so it needn't be nearer the real one than the gap without.", "r²SCAN+U can choose the wrong magnetic order, or give one to a crystal that really has none."], "caution": "Some of these results are doubtful; see the notes after them.", "structure": {"cell": {"a": 7.88, "b": 7.045, "c": 8.775, "beta": 108.17}, "sites": [["Na", "4e", 0.1357, 0.2009, 0.0178], ["U", "4e", 0.4235, 0.6605, 0.1498], ["O", "4e", 0.0056, 0.0167, 0.1874], ["H", "4e", 0.0637, 0.5618, 0.2459], ["H", "4e", 0.1202, 0.5173, 0.7624], ["F", "4e", 0.1336, 0.6537, 0.0781], ["F", "4e", 0.3365, 0.1416, 0.7395], ["F", "4e", 0.339, 0.0766, 0.4496], ["F", "4e", 0.3504, 0.5142, 0.6592], ["F", "4e", 0.3796, 0.7105, 0.3949]], "relaxed_in": "r²SCAN+U (U = 1 eV on uranium)", "before_relaxation": {"source": "a calculated one from the Open Quantum Materials Database", "left_out_as_compressed": true, "compared_with": "the relaxed cell, which is over 3% larger"}}, "values": {"formation_energy_eV_per_atom": -2.968, "energy_above_hull_meV_per_atom": 2, "band_gap_eV": 1.94, "gap_is_direct": true, "least_direct_gap_eV": 1.94, "density_g_per_cm3": 5.37, "volume_Å3_per_atom": 11.57, "magnetic_order": "antiferromagnetic", "kind_of_order_is_decided_in_this_method": false, "net_moment_μB_per_formula_unit": 0.0, "band_gap_with_spin_orbit_eV": 1.76, "dimensions_of_bonding": 3, "is_polar": false, "nearest_neighbours_Å": {"O–H": 0.97, "H–F": 1.84, "U–F": 2.17, "Na–F": 2.27}, "neighbours": {"Na": "4 F at 2.27 to 2.44 Å and 2 O at 2.36 and 2.43 Å", "U": "9 F at 2.17 to 2.44 Å", "O": "2 H at 0.97 Å (105° apart) and 2 Na at 2.36 and 2.43 Å (Na–O–Na 94°)", "H1": "1 O at 0.97 Å, facing 1 F at 1.84 Å (O–H···F 164°)", "H2": "1 O at 0.97 Å, facing 1 F at 2.08 Å (O–H···F 146°)", "F1": "1 H at 1.84 Å (bonded to another atom), 1 U at 2.17 Å and 1 Na at 2.27 Å", "F2": "2 U at 2.31 and 2.44 Å and 1 Na at 2.37 Å", "F3 and F4": "1 H at 2.08 to 2.27 Å (bonded to another atom), 2 U at 2.36 to 2.37 Å and 1 Na at 2.32 to 2.44 Å", "F5": "2 U at 2.31 and 2.34 Å (158° apart)"}, "shortest_distances_of_other_pairs_Å": {"Na–Na": 3.5, "Na–U": 3.79, "U–U": 3.93}, "lowest_mixture_of_other_formulas": [{"formula": "NaUF5", "space_group": "Pnma", "share_of_atoms": 0.7, "formation_energy_eV_per_atom": -3.773, "structure_is_from": "OQMD"}, {"formula": "H2O", "space_group": "Cmc2_1", "share_of_atoms": 0.3, "formation_energy_eV_per_atom": -1.094, "structure_is_from": "the Materials Project"}], "energy_above_that_mixture_meV_per_atom": 2}, "notes_on_the_results": {"notes": ["DFT reaches this structure both by itself and after a learned potential has taken the relaxation's first steps. No distortion of lower symmetry was looked for, except any that an order of spins or orbitals brings, so the crystal may be unstable against one.", "The lowest orders that were compared lie within 1 meV per magnetic atom of each other, so in this method the crystal would order only below about 10 K, if at all, unless other pairs of spins couple more strongly.", "Through its 2 O and 4 F, Na shares edges with 1 Na and 2 U, and corners with 3 U. Through its 9 F, U shares edges with 2 Na and 3 U, and corners with 3 Na and 2 U.", "The formation energy is relative to bcc Na, uranium's fitted energy, O₂'s fitted energy, H₂ molecules and F₂'s fitted energy.", "The magnetic order is undecided, since the lowest states are too close to rank with confidence.", "The gap depends on the order: in r²SCAN+U and on the same k-points, another state, with a net moment of 2.0 μB per formula unit, has a gap that is 0.13 eV narrower.", "Occupations of the f shells' natural orbitals, out of 1 for each spin, with U = 1 eV on uranium: U, majority 0.99 × 2, 0.07 × 2, 0.06, 0.05 × 2 and minority 0.06 × 2, 0.05 × 2, 0.04, 0.03 × 2. These 5f orbitals are found without spin–orbit coupling, which would mix them, so the real states are combinations of them.", "The electrons with a U may settle in several states, and this is the lowest that a search found in this cell.", "The band gap is direct, at Γ.", "Its band edges weren't searched for again with spin–orbit coupling, so its gap with that may be too wide."]}, "run_times": {"relaxation_and_ground_state": ["The learned potential PET-OMat, first guess at the structure, which DFT may not use (40 atoms): 13 s on 4 vCPUs (Intel Xeon).", "r²SCAN+U single point, 25 runs (spin-polarised): from 10 s (40 atoms, 18 k-points, light settings) to 6.0 min (40 atoms, 90 k-points) on 16 vCPUs, summing to 26 min.", "r²SCAN+U single point (40 atoms, 18 k-points, light settings): 52 s on 4 vCPUs (Intel Xeon).", "r²SCAN+U search for the lowest filling of the orbitals, 3 runs (40 atoms, spin-polarised, light settings): from 82 s (6 k-points) to 4.0 min (8 k-points) on 4 vCPUs (Intel Xeon), summing to 7.0 min.", "r²SCAN+U relaxation, 2 runs (40 atoms, spin-polarised): 3.1 min (18 k-points, 7 steps) and 6.1 min (24 k-points, 8 steps) on 16 vCPUs (Intel Xeon).", "r²SCAN+U single point with band energies, 3 runs (40 atoms, spin-polarised): from 88 s (18 k-points, bands at 12 k-points) to 6.5 min (90 k-points, bands at 75 k-points) on 16 vCPUs (Intel Xeon), summing to 13 min.", "r²SCAN+U+SOC single point with band energies (40 atoms, 18 k-points, bands at 12 k-points): 11 min on 16 vCPUs (Intel Xeon).", "Together these used 16 vCPU-hours."]}}